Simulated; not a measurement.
{"formula": "C5H6N2O4", "space_group": "C2/c", "property": "band gap", "method": {"name": "HSE06, without phonons or spin–orbit coupling, but for the values that name the coupling", "program": "dft", "known_error": "In our tests on crystals of molecules or rare-gas atoms, HSE06's gap was 2 to 4.6 eV narrower than our G₀W₀'s and 3.8 narrower than one measured band gap, though 0.3 above one edge of absorption."}, "notes": ["Coordinates of k are in the reciprocal axes of the conventional cell."], "values": {"band_gap_eV": 4.85, "gap_type": "direct", "valence_top_at": "zone-boundary point k = (1, 0, 0)", "conduction_bottom_at": "zone-boundary point k = (1, 0, 0)", "least_direct_gap_eV": 4.85, "band_gap_with_spin_orbit_eV": 4.85}, "structure": {"cell": {"a": 11.194, "b": 5.846, "c": 9.789, "beta": 105.45}, "sites": [["C", "4e", 0, 0.1409, 0.25], ["C", "8f", 0.0252, 0.0754, 0.8302], ["C", "8f", 0.0653, 0.3551, 0.2398], ["H", "8f", 0.0371, 0.1221, 0.6067], ["H", "8f", 0.1224, 0.115, 0.8744], ["H", "8f", 0.0806, 0.4119, 0.1408], ["O", "8f", 0.1485, 0.4056, 0.4811], ["O", "8f", 0.2523, 0.4722, 0.8378], ["N", "8f", 0.1626, 0.4348, 0.3624]], "relaxed_in": "r²SCAN+rVV10", "starting_structure": "a measured one from the Crystallography Open Database"}, "ground_state": {"method": "r²SCAN+rVV10", "program": "dft", "energy_above_hull_meV_per_atom": 679, "band_gap_eV": 3.62, "magnetic_order": "none"}, "notes_on_the_results": {"notes": ["The valence bands are as high at a point near k = (0.5, 0, 0), to within 0.01 eV.", "Spin–orbit coupling doesn't change the gap in r²SCAN on this structure, and so is taken not to change HSE06's.", "The remaining notes are on the crystal's structure and ground state.", "Its volume ends 9% smaller than in the measured structure from which it began. The calculation leaves out thermal and zero-point expansion.", "Another structure of this formula, a measured one (COD 2014996) in space group Pnma, made of separate C₅H₆O₄N₂ molecules whose atoms are bonded differently, lies 516 meV per atom below the crystal."]}, "run_times": {"this_property": ["HSE06 single point with band energies (34 atoms, 24 k-points, bands at 5 k-points): 24 s on 16 vCPUs (Intel Xeon).", "r²SCAN single point (34 atoms, 30 k-points): 12 s on 4 vCPUs (Intel Xeon).", "r²SCAN single point (34 atoms, 144 k-points): 22 s on 16 vCPUs (Intel Xeon).", "r²SCAN single point with band energies, 3 runs (34 atoms, 30 k-points): from 6 s (bands at 11 k-points) to 13 s (bands at 21 k-points) on 16 vCPUs, summing to 32 s.", "r²SCAN+SOC single point with band energies (34 atoms, 30 k-points, with a search for the band edges over many further k-points): 26 s on 16 vCPUs (Intel Xeon).", "Together these used 29 vCPU-minutes.", "Of these, the runs added for a study of the band edges with spin–orbit coupling (methods run: r²SCAN, r²SCAN+SOC) used 22 vCPU-minutes.", "A calculation may also rest on runs that weren't added for it."]}}